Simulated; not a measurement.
{"material": "amorphous Mo₄₉W₂₀Hf₁₈Al₁₃", "family": "amorphous metals", "design": {"base": "Mo", "second": "Hf", "second_percent": 18, "third": "Al", "third_percent": 13, "fourth": "W", "fourth_percent": 20}, "nominal_atomic_percent": {"Al": 13.0, "Hf": 18.0, "Mo": 49.0, "W": 20.0}, "method": "One cell of this glass, which learned potentials quenched from the melt and DFT then relaxed. One cell's values scatter about the glass's. So fast a quench leaves more disorder than a real glass has, and the composition may really crystallise or unmix. VASP then calculated the cells in r²SCAN at one k-point, without spin. A cell counts as relaxed if no force is over 0.15 eV/Å. For the moduli, our DFT code relaxed the atoms of this cell further, to a tolerance of 0.01 eV/Å, in r²SCAN at one k-point, at VASP's volume and with spin treated as in VASP. No atom moved by more than 0.04 Å. Our DFT code then relaxed the atoms again under each of six strains, at ±1%. A cell gives no moduli if an atom then moves by over 0.15 Å. One k-point is coarse for a metal, so a finer mesh could move the moduli either way. The moduli are Voigt's averages, an upper bound. Neighbours are counted within the mean of their solid-angle shells, and their means are over the atoms. The mean bond length averages each kind of bond's median. The formation energy is from the elements' crystals and molecules, whose runs had their own cutoff and k-meshes, with no correction.", "check_against_measurements": {"summary": "Against measurements on amorphous metals, this method's mean error, and its root-mean-square error in a change, were: density 3% high and 9% (31 cases); Young's modulus 9% low and 17% (58 cases, and 2 with no value). Over amorphous materials of all sorts, they were 1% high and 2% for 50 bond lengths, and 1% high and 13% for 53 coordination numbers. No formation energy or thermal conductivity was compared. Magnetisations were compared almost only for alloys rich in Fe, Co and Ni. The spins start parallel, so a dilute alloy can keep a moment here and really be no ferromagnet, as Co₄₅Y₅₅ did, with 0.12 T. Moduli for which DFT relaxed the atoms under strain, as here, weren't compared with measurements. In those that were, a learned potential proposed how the atoms shift, which relaxes them less fully, and so gives stiffer values. So this record's method is probably further below measured moduli, on average, than that comparison shows.", "properties": {"density": {"bar": "missed, with an error in a change of 9%, against a bar of 5.5% and 80% for predicting no change", "least_change_taken_as_resolved": "10%"}, "Young's modulus": {"bar": "unchecked", "least_change_taken_as_resolved": "22%"}}}, "atoms_in_the_cell": {"Al": 14, "Hf": 18, "Mo": 50, "W": 20}, "density_g_per_cm3": 11.546, "youngs_modulus_gpa": 146.748, "mean_coordination": 12.745, "mean_bond_length_angstrom": 2.923, "formation_energy_ev_per_atom": 0.12, "bulk_modulus_gpa": 187.409, "shear_modulus_gpa": 53.577, "failures": [], "structure_from_the_learned_potential": {"cubic_cell_side_angstrom": 12.021, "positions_angstrom": {"Al": [[10.962, 11.708, 4.386], [4.178, 1.131, 7.443], [8.084, 6.074, 11.323], [6.277, 10.637, 10.788], [9.887, 2.82, 6.306], [10.828, 2.752, 1.287], [11.219, 1.035, 8.296], [4.441, 10.342, 4.004], [2.686, 2.073, 11.52], [10.502, 8.133, 6.96], [8.183, 11.811, 3.624], [6.652, 2.105, 7.603], [0.601, 5.856, 11.274], [5.272, 8.066, 5.506]], "Hf": [[2.982, 11.851, 1.936], [6.6, 5.675, 4.035], [3.908, 11.862, 10.217], [11.951, 2.973, 10.683], [5.992, 8.756, 8.495], [3.452, 7.283, 7.918], [0.024, 7.824, 1.319], [7.279, 1.263, 10.405], [5.32, 6.033, 10.248], [2.451, 4.691, 9.663], [1.673, 6.371, 3.399], [0.71, 11.732, 10.255], [8.815, 0.344, 6.493], [7.101, 8.968, 3.027], [1.454, 4.119, 1.238], [8.043, 7.377, 5.964], [11.113, 9.431, 9.194], [5.007, 3.079, 5.063]], "Mo": [[5.988, 6.044, 7.16], [1.948, 1.982, 8.832], [9.333, 4.861, 4.573], [10.516, 5.389, 0.672], [0.36, 1.509, 5.817], [10.03, 2.197, 3.757], [4.778, 2.734, 9.89], [4.165, 4.141, 0.171], [9.298, 2.706, 8.834], [11.983, 3.647, 7.954], [5.917, 0.449, 5.439], [4.051, 8.72, 10.761], [1.635, 10.958, 4.748], [0.661, 1.523, 3.134], [1.699, 11.893, 7.375], [4.496, 7.631, 2.793], [9.699, 7.149, 3.338], [8.402, 9.044, 10.6], [6.223, 11.498, 8.116], [4.815, 10.104, 1.156], [3.849, 5.772, 5.275], [5.707, 0.587, 2.861], [8.783, 7.151, 8.792], [7.968, 11.103, 0.724], [10.007, 5.319, 7.228], [9.126, 3.4, 11.403], [3.533, 2.358, 2.254], [6.206, 8.346, 0.11], [7.375, 4.287, 9.222], [1.986, 9.954, 0.087], [10.254, 5.114, 9.826], [11.577, 6.72, 5.214], [3.148, 7.049, 0.487], [4.505, 4.204, 7.794], [7.646, 4.334, 6.554], [10.556, 7.447, 10.956], [0.38, 10.701, 2.241], [5.289, 1.225, 0.413], [0.061, 6.626, 8.554], [2.611, 9.897, 8.915], [8.843, 7.928, 1.003], [10.814, 10.177, 11.965], [11.308, 10.763, 6.757], [1.667, 5.697, 6.607], [0.628, 0.833, 0.613], [2.458, 3.041, 6.622], [9.246, 11.443, 9.504], [8.465, 4.446, 1.983], [3.201, 0.855, 4.833], [11.356, 4.703, 2.975]], "W": [[10.074, 0.88, 11.347], [11.95, 9.018, 4.319], [8.116, 1.712, 1.438], [7.606, 2.512, 4.421], [6.83, 10.184, 5.743], [6.068, 6.033, 1.236], [6.642, 3.765, 11.75], [8.601, 9.75, 7.768], [6.072, 3.328, 2.276], [9.329, 9.684, 5.072], [9.874, 9.74, 2.514], [2.375, 9.094, 2.544], [1.099, 8.852, 7.139], [3.999, 10.337, 6.682], [4.016, 4.948, 2.697], [2.687, 8.333, 5.126], [11.951, 4.097, 5.337], [1.289, 8.192, 10.393], [10.307, 0.239, 1.877], [2.14, 3.552, 4.104]]}}, "structure_relaxed_by_dft": {"cubic_cell_side_angstrom": 12.017, "positions_angstrom": {"Al": [[10.934, 11.693, 4.352], [4.186, 0.947, 7.674], [8.086, 6.053, 11.28], [6.294, 10.567, 10.701], [9.879, 2.81, 6.332], [10.873, 2.741, 1.258], [11.213, 1.004, 8.266], [4.489, 10.352, 3.922], [2.716, 2.232, 11.605], [10.516, 8.106, 6.921], [8.191, 11.781, 3.557], [6.664, 2.125, 7.652], [0.705, 5.952, 11.302], [5.246, 8.061, 5.455]], "Hf": [[2.964, 11.865, 1.971], [6.633, 5.661, 4.018], [3.849, 11.9, 10.701], [11.961, 2.987, 10.623], [5.905, 8.734, 8.375], [3.386, 7.301, 7.931], [0.054, 7.917, 1.286], [7.228, 1.227, 10.437], [5.374, 6.044, 10.161], [2.457, 4.701, 9.645], [1.623, 6.404, 3.382], [0.622, 11.532, 10.115], [8.807, 0.339, 6.404], [7.113, 8.99, 2.973], [1.455, 4.126, 1.267], [8.026, 7.41, 5.901], [10.969, 9.363, 9.205], [4.992, 3.156, 5.149]], "Mo": [[5.95, 6.059, 7.114], [2.011, 1.74, 9.049], [9.329, 4.835, 4.555], [10.576, 5.389, 0.633], [0.31, 1.476, 5.753], [10.01, 2.193, 3.755], [4.79, 2.709, 9.919], [4.192, 4.245, 0.225], [9.321, 2.684, 8.864], [0.043, 3.57, 7.923], [5.866, 0.502, 5.538], [3.942, 8.562, 10.69], [1.652, 10.968, 4.75], [0.65, 1.512, 3.063], [1.713, 11.959, 7.281], [4.535, 7.651, 2.777], [9.683, 7.121, 3.313], [8.413, 8.955, 10.545], [6.359, 11.441, 8.096], [4.779, 10.054, 1.107], [3.831, 5.789, 5.254], [5.713, 0.629, 2.953], [8.6, 7.076, 8.726], [7.964, 11.128, 0.7], [10.077, 5.32, 7.239], [9.134, 3.401, 11.398], [3.525, 2.378, 2.309], [6.187, 8.325, 0.031], [7.419, 4.242, 9.244], [2.02, 9.97, 0.061], [10.307, 5.123, 9.775], [11.584, 6.65, 5.186], [3.15, 7.041, 0.591], [4.524, 4.262, 7.89], [7.678, 4.396, 6.579], [10.546, 7.439, 10.974], [0.382, 10.709, 2.25], [5.291, 1.34, 0.524], [0.126, 6.651, 8.551], [2.929, 10.221, 8.841], [8.807, 7.863, 1.026], [10.765, 10.168, 11.945], [11.257, 10.763, 6.782], [1.645, 5.722, 6.601], [0.682, 0.811, 0.463], [2.411, 2.929, 6.745], [9.171, 11.405, 9.462], [8.495, 4.431, 1.914], [3.216, 0.869, 4.902], [11.341, 4.695, 2.968]], "W": [[10.048, 0.827, 11.327], [11.893, 9.029, 4.396], [8.155, 1.722, 1.444], [7.581, 2.503, 4.433], [6.77, 10.206, 5.67], [6.107, 6.072, 1.244], [6.63, 3.78, 11.772], [8.522, 9.713, 7.687], [6.075, 3.353, 2.308], [9.292, 9.693, 5.035], [9.895, 9.732, 2.478], [2.356, 9.109, 2.588], [1.117, 9.007, 7.288], [3.954, 10.29, 6.538], [4.006, 4.986, 2.744], [2.632, 8.342, 5.134], [11.939, 4.056, 5.35], [1.325, 8.295, 10.304], [10.339, 0.247, 1.835], [2.15, 3.524, 4.192]]}}, "run_times": ["tight r²SCAN relaxation in our DFT code, 6 runs (98 to 102 atoms): 36 to 84 s each on 16 vCPUs (AMD EPYC).", "r²SCAN relaxations in our DFT code at a strain of each sign, 23 runs (98 to 102 atoms): 69 to 348 s each on 16 vCPUs (AMD EPYC, Intel Xeon)."]}